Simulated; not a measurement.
{"formula": "Mg3MnN3", "space_group": "Cmcm", "property": "magnetic ordering temperature, exchange couplings and magnons", "method": {"name": "r²SCAN linear response, with a classical Monte Carlo", "program": "The DFT code and UppASD 6.0.2"}, "notes": ["The spins are turned slightly, with all the electrons free to relax, and the energy is mapped on E = −Σ J e·e over pairs of unit vectors, so a positive J favours parallel spins.", "The Curie–Weiss temperature is much rougher than an ordering temperature, and can have the wrong sign where couplings compete.", "A coupling's neighbours are the number of such pairs that an atom of its first site has, on average.", "With the same couplings, quantum spins S would have mean-field and Curie–Weiss temperatures (S + 1)/S times as large as these classical ones.", "The remaining notes are on the crystal's structure and ground state.", "r²SCAN can choose the wrong magnetic order, or give one to a crystal that really has none."], "caution": "Some of these results are doubtful; see the notes after them.", "values": {"neel_temperature_K": 53, "mean_field_temperature_K": 82, "curie_weiss_temperature_K": -123, "model_keeps_the_order": true, "magnon_bandwidth_meV": 27, "fastest_magnon_speed_km_per_s": 12, "mean_spins_with_what_they_induce_μB": {"Mn": 1.98}, "chief_couplings": [{"pair": "Mn–Mn", "distance_Å": 4.32, "neighbours": 2, "spins": "parallel", "J_meV": -2.55}, {"pair": "Mn–Mn", "distance_Å": 4.35, "neighbours": 2, "spins": "opposed", "J_meV": -5.22}, {"pair": "Mn–Mn", "distance_Å": 4.56, "neighbours": 4, "spins": "opposed", "J_meV": -3.47}, {"pair": "Mn–Mn", "distance_Å": 6.24, "neighbours": 2, "spins": "opposed", "J_meV": -1.15}, {"pair": "Mn–Mn", "distance_Å": 7.54, "neighbours": 8, "spins": "parallel", "J_meV": 0.06}, {"pair": "Mn–Mn", "distance_Å": 8.64, "neighbours": 2, "spins": "parallel", "J_meV": -0.3}]}, "structure": {"cell": {"a": 7.752, "b": 9.628, "c": 4.32}, "sites": [["Mg", "4c", 0, 0.1055, 0.25], ["Mg", "8g", 0.2221, 0.3899, 0.25], ["Mn", "4c", 0, 0.6962, 0.25], ["N", "4c", 0, 0.8815, 0.25], ["N", "8g", 0.204, 0.617, 0.25]], "relaxed_in": "r²SCAN", "starting_structure": "a guess, made by putting other elements into another crystal's structure, and relaxing or resizing it with learned potentials"}, "ground_state": {"method": "r²SCAN", "program": "dft", "energy_above_hull_meV_per_atom": 83, "magnetic_order": "antiferromagnetic"}, "notes_on_the_results": {"notes": ["In this calculation it is an insulator.", "All of one atom's couplings add up to: Mn +21.2 meV. In such a sum each counts as positive where it favours this order. The model fades them out between 7 and 14 Å, and each sum is of the faded ones, though the chief couplings are given whole. In the model, parallel spins lie 26 meV per spin above this order, with the structure held.", "In the model this order is stable against every small turn, so no spiral, canting or other order lies lower.", "In one direction its order has next to no stiffness, since its layers or chains are hardly coupled or since couplings cancel, and a lone layer or chain of such spins never quite orders. So the Monte Carlo's figure is only an estimate: the temperature at which the order spreads across the finite sample that was simulated, or across one of its layers. Whether and where the real crystal orders would depend on its anisotropy and on quantum fluctuations, which are left out.", "The magnons are from linear spin-wave theory without anisotropy. The long waves' speed in the slowest direction couldn't be settled.", "The response is on a k-mesh of 147 points, with a smearing of 0.05 eV.", "For Cr, Mn, Fe and Ni, r²SCAN's couplings are usually too strong (judging by Alaei et al., arXiv:2504.15764). Classical spins order too low, which partly hides that in the temperature.", "The remaining notes are on the crystal's structure and ground state.", "Learned potentials relaxed some other structures of this formula and put them higher, and DFT didn't calculate them, so one may still be lower.", "Without a U, the gap in r²SCAN of a compound with moments on an open d shell can be several times too narrow."]}, "run_times": {"this_property": ["r²SCAN single point (14 atoms, 120 k-points, spin-polarised, light settings): 17 s on 4 vCPUs (AMD EPYC).", "r²SCAN single point with exchange couplings (14 atoms, 147 k-points, spin-polarised): 3.5 min on 16 vCPUs (Intel Xeon).", "UppASD, classical Heisenberg Monte Carlo temperature scan with the model's ground state and spin waves (2 spins and 140 couplings per cell, supercells of some thousands of spins): 2.5 min on 2 vCPUs (AMD EPYC).", "Together these used 62 vCPU-minutes."]}}